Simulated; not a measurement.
{"formula": "CeNi2Al3", "space_group": "P6/mmm", "property": "relaxed structure and ground state", "method": {"name": "optB86b-vdW", "program": "VASP 6.6.1", "in_general": "The crystal is relaxed with density functional theory in VASP, a plane-wave PAW code, using optB86b-vdW, a nonlocal van der Waals functional, with spin. DFT starts from a learned potential's guess (PET-MAD or PET-OMat) where that lies near the starting structure, and from the starting structure too where the guess goes far. A few collinear magnetic orders are tried wherever a moment survives, and the relaxation keeps the starting symmetry unless such an order lowers it. All this is at 0 K, for perfectly ordered crystals, without zero-point energy, spin–orbit coupling or a Hubbard U. VASP gives the energies, forces and stresses, and our own optimiser moves the atoms and the cell, with the stress corrected for the finite cutoff."}, "notes": ["Ce's 4f electrons are in the valence. Functionals often place such levels poorly, and we haven't tested optB86b-vdW on them."], "structure": {"cell": {"a": 5.263, "c": 4.021}, "sites": [["Ce", "1a", 0, 0, 0], ["Ni", "2c", "1/3", "2/3", 0], ["Al", "3g", 0.5, 0, 0.5]], "relaxed_in": "optB86b-vdW", "starting_structure": "a calculated one from the Materials Project", "before_relaxation": {"space_group": "P6/mmm", "cell": {"a": 5.25, "c": 4.016}, "sites": [["Ce", "1a", 0, 0, 0], ["Ni", "2c", "1/3", "2/3", 0], ["Al", "3g", 0.5, 0, 0.5]]}}, "values": {"volume_Å3_per_atom": 16.08, "density_g_per_cm3": 5.83, "formation_energy_eV_per_atom": -0.594, "band_gap_eV": 0.0, "magnetic_order": "none"}, "notes_on_the_results": {"notes": ["Relaxed CeNi₂Al₃: space group P6/mmm, 6 atoms in the primitive cell, 16.08 Å³ per atom, 5.83 g/cm³", "Neighbours: Ce has 6 Ni at 3.04 Å and 12 Al at 3.31 Å. Ni has 6 Al at 2.52 Å, 3 Ce at 3.04 Å and 3 Ni at 3.04 Å. Al has 4 Ni at 2.52 Å, 4 Al at 2.63 Å and 4 Ce at 3.31 Å [icosahedron].", "Formation energy: −0.594 eV per atom, from fcc Ce (space group Fm-3m), ferromagnetic fcc Ni (space group Fm-3m) and fcc Al (space group Fm-3m).", "Magnetism: no moments. No lower state came from starting with parallel or opposed spins.", "Band gap (optB86b-vdW): none, so it is a metal. The density of states at the Fermi level, averaged over about 0.1 eV, is 0.89 per eV per atom."]}, "run_times": {"this_calculation": ["VASP, optB86b-vdW single point, 16 runs: from 71 s (6 atoms, 288 k-points, light settings) to 50 min (12 atoms, 320 k-points, spin-polarised) on 16 vCPUs, summing to 2.0 h.", "The learned potential PET-OMat, finite-difference Hessian to precondition DFT's relaxation, 5 runs: from 9 s (6 atoms) to 13 s (12 atoms) on 4 vCPUs, summing to 58 s.", "VASP, optB86b-vdW relaxation, 5 runs: from 4.7 min (6 atoms, 288 k-points, 3 steps) to 2.6 h (12 atoms, 320 k-points, spin-polarised, 25 steps) on 16 vCPUs (AMD EPYC), summing to 5.9 h.", "VASP, optB86b-vdW single point with band energies (6 atoms, 640 k-points, bands at 116 k-points): 2.1 min on 16 vCPUs (AMD EPYC).", "Together these used 127 vCPU-hours."]}}